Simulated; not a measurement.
{"formula": "La2Ti2O7", "space_group": "P2_1", "property": "relaxed structure and ground state", "method": {"name": "PBEsol", "program": "dft", "in_general": "The crystal is relaxed with density functional theory in a plane-wave PAW code, using PBEsol, a GGA functional, with spin. DFT starts from a learned potential's guess (PET-MAD or PET-OMat) where that lies near the starting structure, and from the starting structure too where the guess goes far. A few collinear magnetic orders are tried wherever a moment survives, and the relaxation keeps the starting symmetry unless such an order lowers it. All this is at 0 K, for perfectly ordered crystals, without zero-point energy, spin–orbit coupling, a Hubbard U or long-range dispersion forces."}, "structure": {"cell": {"a": 7.738, "b": 5.515, "c": 13.015, "beta": 98.58}, "sites": [["La", "2a", 0.147, 0, 0.0796], ["La", "2a", 0.2269, 0.5878, 0.4033], ["La", "2a", 0.2795, 0.0945, 0.6156], ["La", "2a", 0.3504, 0.551, 0.8878], ["Ti", "2a", 0.0315, 0.5821, 0.6185], ["Ti", "2a", 0.0766, 0.0566, 0.8217], ["Ti", "2a", 0.4173, 0.5518, 0.1744], ["Ti", "2a", 0.4727, 0.0836, 0.3797], ["O", "2a", 0.0343, 0.325, 0.5172], ["O", "2a", 0.0286, 0.8939, 0.6855], ["O", "2a", 0.0853, 0.7938, 0.9082], ["O", "2a", 0.1069, 0.3816, 0.7263], ["O", "2a", 0.1235, 0.2768, 0.9301], ["O", "2a", 0.1742, 0.637, 0.1961], ["O", "2a", 0.2233, 0.0449, 0.3925], ["O", "2a", 0.2731, 0.6593, 0.5924], ["O", "2a", 0.3274, 0.0122, 0.8081], ["O", "2a", 0.3818, 0.2765, 0.1039], ["O", "2a", 0.4047, 0.7655, 0.0605], ["O", "2a", 0.4375, 0.3987, 0.3161], ["O", "2a", 0.475, 0.3245, 0.5192], ["O", "2a", 0.4935, 0.888, 0.2705]], "relaxed_in": "PBEsol", "starting_structure": "a measured one from the Crystallography Open Database", "before_relaxation": {"space_group": "P2_1", "cell": {"a": 7.8, "b": 5.546, "c": 13.011, "beta": 98.6}, "sites": [["La", "2a", 0.1475, 0, 0.0836], ["La", "2a", 0.2259, 0.587, 0.4007], ["La", "2a", 0.2789, 0.0913, 0.6138], ["La", "2a", 0.3502, 0.5387, 0.8909], ["Ti", "2a", 0.032, 0.5783, 0.6191], ["Ti", "2a", 0.078, 0.0467, 0.8228], ["Ti", "2a", 0.4167, 0.5438, 0.1737], ["Ti", "2a", 0.4729, 0.0815, 0.38], ["O", "2a", 0.03, 0.3173, 0.516], ["O", "2a", 0.033, 0.8813, 0.687], ["O", "2a", 0.089, 0.7873, 0.909], ["O", "2a", 0.098, 0.3723, 0.726], ["O", "2a", 0.121, 0.2633, 0.932], ["O", "2a", 0.175, 0.6203, 0.2], ["O", "2a", 0.224, 0.0423, 0.391], ["O", "2a", 0.275, 0.6433, 0.59], ["O", "2a", 0.327, 0.0183, 0.812], ["O", "2a", 0.387, 0.2723, 0.102], ["O", "2a", 0.401, 0.7523, 0.06], ["O", "2a", 0.441, 0.3863, 0.311], ["O", "2a", 0.479, 0.3153, 0.52], ["O", "2a", 0.483, 0.8783, 0.271]]}}, "values": {"volume_Å3_per_atom": 12.48, "density_g_per_cm3": 5.87, "formation_energy_eV_per_atom": -3.423, "band_gap_eV": 2.86, "least_direct_gap_eV": 2.89, "magnetic_order": "none"}, "measured": ["Measured at an unlisted temperature: a = 7.800 Å, b = 5.546 Å, c = 13.011 Å and β = 98.60° (Gasperin, Acta Crystallographica B, 1975; COD 1001022). The relaxed volume is 1.3% smaller. In the measured cell, the relaxed fractional coordinates put every atom within 0.10 Å of its measured place."], "notes_on_the_results": {"notes": ["Relaxed La₂Ti₂O₇: space group P2_1, 44 atoms in the primitive cell, 12.48 Å³ per atom, 5.87 g/cm³", "Neighbours: La1 has 7 O at 2.36 to 2.50 Å. La2 has 10 O at 2.36 to 3.00 Å [2 more O at 3.29 to 3.32 Å]. La3 has 9 O at 2.42 to 2.88 Å [3 more O at 3.13 to 3.15 Å]. La4 has 8 O at 2.40 to 2.77 Å [2 more O at 3.14 to 3.17 Å]. Ti1 and Ti2 have 6 O at 1.81 to 2.21 Å [TiO₆ octahedron, uneven bonds, angles 79 to 103°]. Ti3 and Ti4 have 6 O (5 at 1.77 to 2.01 and 1 at 2.25 to 2.27 Å) [TiO₆ octahedron, uneven bonds, angles 78 to 103°]. O1 and O13 have 2 Ti (1 at 1.94 and 1 at 2.21 to 2.25 Å) and 3 La at 2.46 to 2.74 Å. O2, O6, O8, O9 and O12 have 2 Ti at 1.93 to 2.01 Å (139 to 162° apart) and 2 La at 2.36 to 2.74 Å. O3, O5 and O11 have 1 Ti at 1.83 to 1.88 Å and 3 La at 2.42 to 2.52 Å. O4 and O14 have 2 Ti (1 at 1.81 and 1 at 2.21 to 2.27 Å) (151 to 152° apart) and 2 La at 2.63 to 2.77 Å. O7 has 2 Ti at 1.97 Å (165° apart) and 3 La (1 at 2.52, 1 at 2.88 and 1 at 3.00 Å). O10 has 1 Ti at 1.77 Å and 2 La at 2.36 and 2.40 Å. The shortest La–Ti distance is 3.30 Å, Ti–Ti 3.69 Å and La–La 3.86 Å.", "Formation energy: −3.423 eV per atom, from double hcp La (space group P6_3/mmc), ω-Ti (space group P6/mmm; PBEsol puts this form 14 meV per atom lower than hcp Ti) and O₂ molecules.", "Magnetism: no moments survive from a start with parallel spins.", "Band gap (PBEsol): 2.86 eV, indirect, from a point near k = (0, 0.17, 0) to Γ. At their nearest, the two edges' k-points lie 0.19 Å⁻¹ apart. The least direct gap is 2.89 eV, at Γ. Here k is in the reciprocal axes of the conventional cell."]}, "run_times": {"this_calculation": ["The learned potential PET-MAD, first guess at the structure, which DFT may not use (44 atoms): 22 s on 4 vCPUs (AMD EPYC).", "PBEsol single point, 2 runs (44 atoms): 15 s (18 k-points, spin-polarised) and 33 s (80 k-points) on 16 vCPUs (AMD EPYC).", "PBEsol relaxation (44 atoms, 18 k-points, 8 steps): 19 s on 16 vCPUs (AMD EPYC).", "PBEsol single point with band energies, 2 runs (44 atoms, 18 k-points): 22 s (bands at 15 k-points) and 45 s (bands at 72 k-points) on 16 vCPUs (Intel Xeon).", "Together these used 37 vCPU-minutes."]}}